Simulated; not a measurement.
{"formula": "La4AgGa3", "space_group": "P4/mmm", "property": "optical response and colour of a metal", "method": {"name": "r²SCAN", "program": "dft", "known_error": "In our tests on 21 metals, its reflectance near 633 nm missed the measured one by 4 percentage points in the median, but by 19 to 28 in copper, TiN and AuAl₂, and in an earlier test by 38 in VN."}, "notes": ["The spectrum is that of independent particles, without local fields or spin–orbit coupling. The free electrons' damping isn't calculated, but taken as 0.1 eV. The transitions between bands are smeared by 0.1 eV, and their lifetimes, which would smooth peaks and dips, are left out.", "A reflectance is a flat surface's at normal incidence, and the colour is that of its mirror reflection in daylight. They and ε are means over polarisations. The film is free-standing and has that mean ε, and the sunlight is AM1.5G. The sphere is far smaller than the wavelength, and a value for a range is a mean over photon energy.", "r²SCAN misplaces the f levels of La, so the transitions from or to them are unreliable.", "The lowest plasmon is taken as the first energy at which ε₁ rises through zero with an ε₂ under 2, or under 5 if that zero is sharp. The strongest peak of energy loss can lie far higher. Over 8 eV ε₁ often grazes zero, so the plasmon can be many eV wide, and another zero could have counted. Its energy hasn't been tested against measurement."], "structure": {"cell": {"a": 5.323, "c": 7.675}, "sites": [["La", "4i", 0, 0.5, 0.2547], ["Ag", "1a", 0, 0, 0], ["Ga", "1b", 0, 0, 0.5], ["Ga", "1c", 0.5, 0.5, 0], ["Ga", "1d", 0.5, 0.5, 0.5]], "relaxed_in": "r²SCAN", "starting_structure": "a calculated one from the Alexandria database"}, "values": {"unscreened_plasma_energy_of_free_electrons_eV": 2.69, "least_unscreened_plasma_energy_over_polarisations_eV": 2.53, "polarisation_of_plasmon_and_onset": "along c", "lowest_plasmon_eV": 12.07, "interband_onset_eV": null, "reflectance_percent": {"450 nm": 58, "550 nm": 59, "633 nm": 58, "650 nm": 59}, "permittivity_at_633_nm": {"ε1": -3.9, "ε2": 21}, "interband_ε2": {"0.5 eV": 33, "0.75 eV": 41, "1 eV": 52, "1.25 eV": 44, "1.5 eV": 29, "2 eV": 21, "3 eV": 10, "5 eV": 6.7}, "plasmonic_quality_−ε1/ε2_at_633_nm": 0.18, "colour_CIELAB": {"L*": 81, "a*": -1, "b*": 1, "C*": 2}, "sunlight_absorbed_by_an_opaque_piece_percent": 39, "daylight_through_a_10_nm_film_percent": 22, "width_of_hyperbolic_range_eV": 0.0, "absorption_of_a_small_sphere_in_water_um2_per_um3": {"400 to 700 nm": 18, "700 to 1350 nm": 4.2}, "mean_interband_ε2_from_800_to_2500_nm": 41}, "ground_state": {"method": "r²SCAN", "program": "dft", "energy_above_hull_meV_per_atom": 50, "magnetic_order": "none"}, "notes_on_the_results": {"notes": ["The free electrons' plasma energy is 2.69 eV (2.5 across c and 3.0 along c). The plasmon is given for light polarised along c, where the crystal conducts best. That polarisation's ε₁ first rises through zero at 0.53 eV, but with an ε₂ of 38 that is too damped to count as a plasmon. The lowest zero that is sharp, or has little loss, is the plasmon at 12.07 eV.", "Up to 8 eV, the mean ε₂ of the transitions between bands has a local peak of 52 at 1.0 eV. For light polarised along c, the ε₂ of the transitions between bands is already over 1 at 0.3 eV, the lowest energy that is looked at, so no onset is given. A clear window, in which it stays under 1 just above the plasmon, is looked for only where the plasmon lies under 5 eV.", "At 633 nm, depending on the polarisation, it reflects 59% across c and 57% along c, a contrast of 2 points.", "The absorption of a small sphere of it in water has no strong, clear peak between 0.5 and 5 eV, but rises to 71 μm² per μm³ by 5 eV. The sphere's plasmon needs ε₁ near −3.5 and a small ε₂.", "From 0.41 eV to 0.53 eV, ε₁ is negative for one polarisation and positive for another. But to count as hyperbolic it has to be larger in size than ε₂ in both, and no such range is 0.05 eV wide. Within that stretch it comes nearest at 0.46 eV, where ε is 9.6 + 41i across c and −12 + 44i along c."]}, "run_times": {"this_property": ["r²SCAN single point with independent-particle optics (8 atoms, 256 k-points, 160 bands, k·p interpolation between the k-points): 86 s on 4 vCPUs (AMD EPYC)."]}}